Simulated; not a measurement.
{"formula": "Mg(BH4)2", "space_group": "P4_2nm", "property": "effective masses", "method": {"name": "r²SCAN without spin–orbit coupling or phonons, as the bare bands' conductivity masses, averaged over each edge's carriers at 300 K", "program": "The DFT code and BoltzTraP2 26.3.1", "known_error": "We have no test on bands as narrow as its holes', whose masses depend strongly on the functional, and whose real carriers often hop as small polarons, while in our tests the electrons' masses of 12 semiconductors were 8% off HSE06's."}, "notes": ["A carrier's mass is the harmonic mean over directions.", "The distance to the next band is the least at one k-point, among the states within 0.1 eV of the edge.", "The remaining notes are on the crystal's structure and ground state.", "The gap in r²SCAN is typically 20 to 30% too narrow, by our tests."], "structure": {"cell": {"a": 5.79, "c": 5.61}, "sites": [["Mg", "2a", 0, 0, 0], ["B", "4c", 0.2358, 0.2358, 0.2617], ["H", "4c", 0.2253, 0.2253, 0.4759], ["H", "4c", 0.3751, 0.3751, 0.185], ["H", "8d", 0.0476, 0.2986, 0.1888]], "relaxed_in": "r²SCAN", "starting_structure": "a calculated one from the Materials Project"}, "values": {"electron_mass_mₑ": 0.62, "electron_masses_by_direction_mₑ": {"in the ab plane": 0.65, "along c": 0.56}, "electron_density_of_states_mass_mₑ": 0.61, "effective_density_of_conduction_states_at_300_K_per_cm3": 1.2e+19, "conduction_bottom_at": "Γ", "distance_to_the_next_conduction_band_eV": 0.77, "hole_mass_mₑ": 3.1, "hole_masses_by_direction_mₑ": {"in the ab plane": 3.7, "along c": 2.4}, "hole_density_of_states_mass_mₑ": 4.5, "effective_density_of_valence_states_at_300_K_per_cm3": 2.4e+20, "valence_top_at": "Γ", "distance_to_the_next_valence_band_eV": 0.0}, "ground_state": {"method": "r²SCAN", "program": "dft", "energy_above_hull_meV_per_atom": 31, "magnetic_order": "none"}, "notes_on_the_results": {"notes": ["The remaining notes are on the crystal's structure and ground state.", "The crystal lies 31 meV per atom above another structure of this formula, one from the Materials Project in space group I-4m2."]}, "run_times": {"this_property": ["r²SCAN single point with band energies, 3 runs (22 atoms, 48 k-points): from 6 s (bands at 1 k-point) to 10 s (bands at 36 k-points) on 4 vCPUs (AMD EPYC), summing to 23 s.", "r²SCAN single point with band energies, 4 runs (22 atoms, 48 k-points): from 8 s (bands at 251 k-points) to 9 s (bands at 180 k-points) on 16 vCPUs (AMD EPYC), summing to 33 s.", "BoltzTraP2, band interpolation and Boltzmann transport (22 atoms, 6 bands, 444 irreducible k-points): 13 s on 4 vCPUs (Intel Xeon).", "Together these used 11 vCPU-minutes."]}}